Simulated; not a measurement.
{"property": "capture of carriers at a defect's level", "host": "α-quartz SiO₂", "formula": "SiO2", "space_group": "P3_221", "defect": "Os on a site of Si", "symbol": "Os_Si", "level": "(-2/-3)", "series": ["Capture at the levels of Os_Si in α-quartz SiO₂", "Capture at the (-2/-3) level of Os_Si in α-quartz SiO₂, alone and with a neighbouring defect", "Capture at the (-2/-3) level of defects on a site of Si in α-quartz SiO₂", "Capture at the (-2/-3) level of Os on a cation's site, in several hosts"], "method": "Every value is calculated by DFT, and not measured, in our plane-wave PAW DFT code. Each is under its method's name: the screened hybrid HSE06; DD-r²SCAN, which is r²SCAN with a share of 1/ε∞ = 0.417 of unscreened exact exchange; the middle-range hybrid HISS; or plain r²SCAN, whose gap is too narrow. The cell has 144 sites, on r²SCAN's lattice, with one mean-value k-point and smooth cutoffs centred on 510 eV (HSE06 and HISS) and 540 eV (DD-r²SCAN and r²SCAN). Each charge's start came from a search of many sites, shapes and spins in r²SCAN and HSE06. HSE06 relaxed those starts. To find two states that a downhill path joins, one charge's structure is then given the other charge and relaxed. Each method relaxed both states at those spins, and followed each along the line through the minima, with closed shells kept unpolarised. Lower electronic states were searched for at both minima's structures, and not at the other points. The points take a looser SCF tolerance than the default, which moved a test's energy by under 0.2 meV. Where the carrier leaves its orbital on the defect, the difference of the two curves is extended as a straight line. Levels have Kumagai and Oba's correction (Phys. Rev. B 89, 195205), and count from that method's own band edges. The ions beyond the cell are added, as a second vibration that a point charge displaces, to the relaxation energies, Huang–Rhys factors, light, barriers and cross-sections. Cross-sections follow Alkauskas, Yan and Van de Walle (Phys. Rev. B 90, 075202), on each method's anharmonic curves. All take HSE06's electron–phonon coupling with the bands within 26 meV of the edge, uncorrected for the cell's charge, and a point charge's Sommerfeld factor at HSE06's harmonic mean mass. That analysis is by our own code. There is no spin–orbit coupling, dispersion term, vibrational entropy or narrowing of the gap by vibrations.", "lab_check": {"result": "This kind missed most of the marks that were set before it was compared with measurements. Only its levels passed. The figures are HSE06's, mostly for Si, Ge and GaN, and no gate oxide or silicon nitride was checked.", "levels": "Passed in HSE06 and DD-r²SCAN, and missed in the other two. 55 of 57 were found, and missed by 0.13 eV on average (10% of the gap), and by up to 0.67. DD-r²SCAN's missed by 0.13, HISS's by 0.18 and r²SCAN's by 0.28. Differences within a host missed by 0.14 eV, which is 90% of their mean size, though those over 0.2 eV had the right sign in 93% of pairs. The only three in oxides (Ga₂O₃ and ZnO) were all about 0.4 eV too shallow (34 to 71% of their depth). HSE06's gaps of GaN and AlN are 8% too narrow, and the other hybrids' 5 to 16% too wide. Oxides' gaps may be further off.", "relaxation_energies": "Missed. 20 were too large by 0.17 eV on average (53% of the measured mean), as an offset and not a factor, and the other hybrids' were larger still. In GaN about 0.07 eV of that comes from how the measured ones are defined. Changes within a host were good to 28%, and those over 0.1 eV had the right sign in 96% of pairs. Ten phonon energies were 37% too low, largely as they leave out the ions beyond the cell.", "light": "Missed. All 16 energies were too low, by 0.45 eV on average (17%; DD-r²SCAN's missed by 12% and HISS's by 11%) and by up to 1.3 in ZnO, though changes over 0.2 eV within a host all had the right sign. Ten widths in GaN were within 11% on average, but their order was unreliable.", "cross_sections": "Missed badly. 30 of 44 got a value. The 16 that release under three times their relaxation energy were off by a median factor of 10, and by up to 10⁵. The other 14 were off by a median factor of about 6,000, and by up to 10¹⁰ or more, nearly all too low, as were all 7 at attractive centres.", "barriers": "Missed. The cross-sections' own had a value for only 11, which missed by 0.02 eV on average, or as much as their size. Of the 16 classical barriers on the curves, 8 were under 0.1 eV, and the rest were 0.12 to 2.3 eV. So a high barrier or a small cross-section here doesn't show that the real capture is slow."}, "known_error": "A random sample, of 69 levels of 25 defects, was repeated in HSE06 in a cell about twice as large, at one k-point. In gaps over 2 eV the levels moved by 0.3% of the gap on average, the relaxation energies by 1.5% of their mean and the barriers by 5% of theirs. In narrower gaps those were 1.3%, 7% and 27%, the last mostly in a few cases. Cross-sections typically moved under twofold, but at worst by over 10⁵ (in Ge). By the later, fuller set of those repeats, about one in nine distances between the minima, and one in seven Huang–Rhys factors, moved by 10% or more. Searching 26 crossings in all coordinates changed their barriers by about 20% of their mean, and lowered 5 by over 0.1 eV. In a small cell, VASP's HSE06 repeated 172 sums of the two relaxation energies to 0.3% of their mean in the wider gaps, and to 0.5% in the narrower. In one more it ended in another electronic state, and was 55% higher. A barrier that rests on an extended curve is rough. Searching 47 defects again, with three times the random moves, found a state that was over 0.1 eV lower at 5 of their 154 stable charges (3%), all in oxides.", "definitions": "Q is the mass-weighted distance along the straight line from the higher charge's minimum (x = 0) to the lower's (x = 1). A charge's relaxation energy is its energy at the other's structure above its own minimum. Its phonon energy is from the cell's curvature along Q about that minimum, and its Huang–Rhys factor counts the phonons in its relaxation. A barrier on the curves is the least classical energy at which the two states meet, with the carrier at its band's edge. Tunnelling or a crossing off the line can make a real activation energy far lower, and a repulsive centre's field adds to it. Marcus's is (released − λ)²/4λ, for the mean relaxation energy λ, where the two are within twofold. A capture is inverted if it releases more than the final charge's relaxation energy. Light's energies are vertical ones, between the level and that band's edge. They're given where they lie in the gap and both charges keep the carrier on the defect, and don't show that it glows. A width is at half height, for a Gaussian. It takes one vibration along the line for all those in the cell, and so is narrower than they would give wherever soft and stiff ones both take part. A cross-section is for direct capture by many phonons alone, into one final structure, and is the coefficient over √(3kT/m), with the density-of-states mass. It leaves out capture through excited or hydrogen-like states, other vibrations, Auger capture and light, so a real one can be far larger. The carrier is taken to be in its band, though many oxides trap holes by themselves. A host's atom between the sites, with an empty site beside it, has sometimes just swung aside by about 1 Å, with its bonds whole. A small v is a vacancy.", "notes_with_values_in_HSE06_unless_they_name_another_method": ["Some of these results are doubtful; see the notes after them."], "band_gap_eV": {"HSE06": 7.82, "DD-r²SCAN": 10.58, "HISS": 8.97, "r²SCAN": 6.61}, "level_above_valence_band_eV": {"HSE06": 7.24, "DD-r²SCAN": 8.75, "HISS": 7.91, "r²SCAN": 6.39}, "distance_between_the_minima_u½Å": {"HSE06": 4.01, "DD-r²SCAN": 4.2, "HISS": 4.07, "r²SCAN": 4.08}, "longest_move_of_an_atom_Å": {"HSE06": 0.35, "DD-r²SCAN": 0.38, "HISS": 0.36, "r²SCAN": 0.35}, "part_of_each_relaxation_energy_from_ions_beyond_the_cell_eV": 0.33, "states": [{"charge": -2, "net_spin_μB": 2, "structure_in_HSE06": "One O lies between the sites, with 1 Os at 1.80 Å, 1 Si at 1.86 Å and 2 O at 2.39 to 2.40 Å. One Os lies about midway between a 4-fold site of Si and a 2-fold site of O, both empty, with 4 O at 1.80 to 2.09 Å and 1 Si at 2.35 Å. Those two atoms are 1.80 Å apart.", "relaxation_energy_eV": {"HSE06": 1.48, "DD-r²SCAN": 1.53, "HISS": 1.56, "r²SCAN": 1.36}, "phonon_energy_meV": {"HSE06": 26, "DD-r²SCAN": 26, "HISS": 27, "r²SCAN": 24}, "Huang_Rhys_factor": {"HSE06": 47.0, "DD-r²SCAN": 49.0, "HISS": 49.0, "r²SCAN": 45.0}}, {"charge": -3, "net_spin_μB": 3, "structure_in_HSE06": "One O lies between the sites, with 1 Si at 1.70 Å and 1 Os at 1.87 Å. One Os lies about midway between a 2-fold site of O and a 4-fold site of Si, both empty, with 4 O at 1.87 to 2.25 Å and 1 Si at 2.31 Å. Those two atoms are 1.87 Å apart.", "relaxation_energy_eV": {"HSE06": 1.53, "DD-r²SCAN": 1.66, "HISS": 1.61, "r²SCAN": 1.48}, "phonon_energy_meV": {"HSE06": 25, "DD-r²SCAN": 24, "HISS": 25, "r²SCAN": 24}, "Huang_Rhys_factor": {"HSE06": 52.0, "DD-r²SCAN": 57.0, "HISS": 55.0, "r²SCAN": 50.0}}], "electron_capture": {"reaction": "Os_Si(-2) + e⁻ → Os_Si(-3)", "centre": "repulsive", "energy_released_eV": {"HSE06": 0.58, "DD-r²SCAN": 1.83, "HISS": 1.06, "r²SCAN": 0.22}, "barrier_on_the_curves_eV": {"DD-r²SCAN": 0.0, "HISS": 0.05}, "Marcus's_barrier_eV": {"HSE06": 0.14, "DD-r²SCAN": 0.01, "HISS": 0.04, "r²SCAN": 0.25}, "emitted_light_eV": {"DD-r²SCAN": 0.17}, "absorbed_light_that_frees_the_carrier_eV": {"HSE06": 2.06, "DD-r²SCAN": 3.36, "HISS": 2.63, "r²SCAN": 1.59}, "doubts_on_the_cross_section": "A point charge overstates the repulsion of so heavy or weakly screened a carrier.", "direct_multiphonon_cross_section_at_300_K_cm²": {"HSE06": "under 1e-24", "DD-r²SCAN": 1e-22, "HISS": 2.1e-23, "r²SCAN": "under 1e-24"}, "in_HSE06": {"coupling_eV_per_u½Å": 0.02, "coupling_taken_at": "Os_Si(-3)", "Sommerfeld_factor_at_300_K": 1.3e-08}}, "hole_capture": {"reaction": "Os_Si(-3) + h⁺ → Os_Si(-2)", "centre": "attractive", "energy_released_eV": {"HSE06": 7.24, "DD-r²SCAN": 8.75, "HISS": 7.91, "r²SCAN": 6.39}, "barrier_rests_on_an_extended_curve_in": "HSE06, DD-r²SCAN, HISS and r²SCAN", "barrier_on_the_curves_eV": {"HSE06": "over 2.5", "DD-r²SCAN": "over 2.5", "HISS": "over 2.5", "r²SCAN": "over 2.5"}, "Marcus's_barrier_eV": {"HSE06": "over 2.5", "DD-r²SCAN": "over 2.5", "HISS": "over 2.5", "r²SCAN": "over 2.5"}, "emitted_light_eV": {"HSE06": 5.76, "DD-r²SCAN": 7.22, "HISS": 6.35, "r²SCAN": 5.02}, "its_width_at_0_K_eV": {"HSE06": 0.6, "DD-r²SCAN": 0.59, "HISS": 0.61, "r²SCAN": 0.58}, "absorbed_light_that_frees_the_carrier_eV": {"DD-r²SCAN": 10.41}, "doubts_on_the_cross_section": "In HSE06 the capture releases over three times its relaxation energy, where one vibration gives far too little, and other routes usually take over. An attractive centre often captures much faster through its hydrogen-like states.", "direct_multiphonon_cross_section_at_300_K_cm²": {"HSE06": "under 1e-24", "DD-r²SCAN": "under 1e-24", "HISS": "under 1e-24", "r²SCAN": "under 1e-24"}, "in_HSE06": {"coupling_eV_per_u½Å": 0.019, "coupling_taken_at": "Os_Si(-2)", "Sommerfeld_factor_at_300_K": 190.0}}, "agreement_between_methods": {"the_level_lies": {"in the gap's upper half": "HSE06, DD-r²SCAN, HISS and r²SCAN"}, "the_lower_barrier_on_the_curves_is": {"the electron's": "HSE06, DD-r²SCAN, HISS and r²SCAN"}, "the_electron's_capture_is": {"not inverted": "HSE06, HISS and r²SCAN", "inverted": "DD-r²SCAN"}, "the_hole's_capture_is": {"inverted": "HSE06, DD-r²SCAN, HISS and r²SCAN"}, "range_of_λ_among_the_hybrids_as_percent_of_its_mean": 6}, "atoms_in_HSE06": {"orbital_that_takes_the_carrier": "By Löwdin's projections at x = 0.5 and one k-point, which can make like atoms differ, it has 64% on Os1 (mostly d), 15% on O2 (mostly p) and 8% on O1 (mostly p), and 0% on the half of the atoms that is furthest from the defect.", "bonds_and_near_distances_that_change_most_Å_from_-2_to_-3": ["O2–Os1 1.964 → 2.251", "Si1–O1 1.856 → 1.704", "O1–Os1 1.797 → 1.871", "Si1–O6 1.736 → 1.793", "Si2–Os1 2.347 → 2.306", "Si3–O2 1.585 → 1.551"], "columns": "atom | place at x = 0, in Å from the defect's middle | move to x = 1, in Å | moments at x = 0 and 1, in μB | Bader charges likewise", "nearest_atoms": ["O1 | -0.79 0.30 -0.31 | -0.01 0.10 -0.05 | 0.29 0.29 | -1.17 -1.34", "Os1 | 0.79 -0.30 0.31 | -0.06 -0.02 0.13 | 1.43 2.28 | 1.44 1.12", "Si1 | -1.93 1.12 -1.53 | 0.08 -0.01 0.02 | 0.02 0.02 | 3.35 3.35", "O2 | 2.26 -0.03 -0.96 | -0.10 -0.10 -0.32 | 0.06 0.11 | -1.40 -1.54", "O3 | 2.18 -1.21 1.42 | 0.08 0.03 -0.04 | 0.11 0.11 | -1.48 -1.50", "O4 | 0.49 -2.22 -0.48 | -0.11 -0.05 0.13 | 0.03 0.04 | -1.53 -1.55", "Si2 | 0.59 1.53 1.76 | -0.04 -0.02 0.06 | 0.01 0.03 | 2.56 2.46", "Si3 | 2.79 1.28 -1.67 | -0.02 -0.07 -0.12 | 0.01 0.01 | 3.33 3.32", "O5 | -0.53 1.08 2.94 | 0.02 0.13 0.17 | 0.00 0.01 | -1.68 -1.69", "O6 | -3.00 1.80 -2.71 | 0.02 -0.01 -0.01 | 0.00 0.00 | -1.66 -1.65"]}, "curves_in_HSE06": {"columns": "x | Q in u½Å | the cell's energy in eV above its own minimum, of Os_Si(-2) | of Os_Si(-3). Brackets mark a point that the curve leaves out, as one charge's electrons are changing their state there or before it, and a dash one that wasn't obtained.", "points": ["-1.43 | -5.72 | 2.566 | –", "-1.03 | -4.13 | 1.384 | –", "-0.67 | -2.70 | 0.599 | (3.037)", "-0.34 | -1.34 | 0.148 | 2.132", "0.00 | 0.00 | 0.000 | 1.202", "0.25 | 1.00 | 0.079 | 0.671", "0.50 | 2.00 | 0.306 | 0.295", "0.75 | 3.00 | 0.668 | 0.073", "1.00 | 4.01 | 1.145 | 0.000", "1.35 | 5.39 | 1.959 | 0.136", "1.73 | 6.91 | 3.058 | 0.600", "2.11 | 8.44 | (4.418) | 1.409", "2.49 | 9.99 | – | 2.620"]}, "host_crystal": {"primitive_cell_Å": ["4.9192 0.0000 0.0000", "-2.4596 4.2602 0.0000", "0.0000 0.0000 5.4160"], "supercell_matrix": [[-2, 1, 0], [-2, -3, 0], [2, 1, 2]], "nearest_image_Å": 13, "means_over_directions_in_r²SCAN": {"optical_permittivity": 2.4, "static_permittivity": 4.5, "mean_longitudinal_optical_phonon_meV": 124}, "masses_of_one_band_and_valley_in_HSE06": {"electron": {"density_of_states": 0.49, "harmonic_mean": 0.49}, "hole": {"density_of_states": 4.2, "harmonic_mean": 3.0}}}, "notes_on_the_results": {"notes_with_values_in_HSE06_unless_they_name_another_method": ["At the other charge's structure Os_Si(-2) has a lower electronic state than the one whose values are given: by 0.12 eV in HSE06 (net spin 4 μB), 0.37 eV in DD-r²SCAN (net spin 4 μB) and 0.25 eV in HISS (net spin 4 μB).", "At the other charge's structure Os_Si(-3) has a lower electronic state than the one whose values are given: by 0.11 eV in HSE06 (net spin 1 μB), 0.07 eV in HISS (net spin 1 μB) and 0.10 eV in r²SCAN (net spin 1 μB).", "In HSE06, DD-r²SCAN, HISS and r²SCAN the charge correction of Os_Si(-3) is large or fits poorly, so the level is less sure.", "A level that involves a strongly relaxed state can depend on the cell. "]}, "run_times": ["HSE06 relaxation and search for lower electronic states in our DFT code, 3 runs (144 atoms): 29 to 39 s each on one H200.", "HSE06 in our DFT code: both charges' relaxations, the points of both curves, and the searches for lower electronic states (144 atoms): 208 s on one H200.", "HSE06 relaxation of the perfect supercell, and band edges in the primitive cell, in our DFT code (144 atoms): 15 s on one H200.", "HSE06 electron–phonon couplings with the band edges in our DFT code (144 atoms): 133 s on one H200.", "DD-r²SCAN in our DFT code: both charges' relaxations, the points of both curves, and the searches for lower electronic states (144 atoms): 353 s on one H100.", "DD-r²SCAN relaxation of the perfect supercell, and band edges in the primitive cell, in our DFT code (144 atoms): 14 s on one H200.", "HISS in our DFT code: both charges' relaxations, the points of both curves, and the searches for lower electronic states (144 atoms): 341 s on one H200.", "HISS relaxation of the perfect supercell, and band edges in the primitive cell, in our DFT code (144 atoms): 24 s on one H200.", "r²SCAN in our DFT code: both charges' relaxations, the points of both curves, and the searches for lower electronic states (144 atoms): 882 s on 32 vCPUs (AMD EPYC).", "r²SCAN relaxation of the perfect supercell, and band edges in the primitive cell, in our DFT code (144 atoms): 10 s on 32 vCPUs (AMD EPYC)."]}